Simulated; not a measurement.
{"formula": "KTe6", "space_group": "C2/c", "property": "relaxed structure and formation energy", "method": {"name": "r²SCAN+rVV10", "program": "dft"}, "notes": ["A learned potential took the relaxation's first steps, and DFT finished it. No distortion of lower symmetry was looked for, except any that an order of spins or orbitals brings, so the crystal may be unstable against one.", "The values with spin–orbit coupling rest on a further run, with no atom moved. All the others leave it out.", "The hull is built from a list of measured and predicted phases of these elements, in the same method. Most of those were relaxed by a learned potential and then loosely by DFT, which in a few left the potential's cell as it was.", "The states at the Fermi level are averaged over about 0.1 eV.", "A label such as Te1 counts that element's sites, in the structure's order.", "The formation energy is relative to bcc K and trigonal Te.", "Our list of phases has no other structure of this formula, so none was compared."], "values": {"formation_energy_eV_per_atom": -0.303, "energy_above_hull_meV_per_atom": 7, "cohesive_energy_eV_per_atom": 2.58, "band_gap_eV": 0.0, "states_at_fermi_level_per_eV_per_atom": 0.13, "unenhanced_sommerfeld_coefficient_mJ_per_K2_per_mol_of_atoms": 0.31, "density_g_per_cm3": 5.51, "volume_Å3_per_atom": 34.67, "magnetic_order": "none", "formation_energy_with_spin_orbit_eV_per_atom": -0.302, "band_gap_with_spin_orbit_eV": 0.0, "states_at_fermi_level_with_spin_orbit_per_eV_per_atom": 0.14, "dimensions_of_bonding": 3, "is_polar": false, "nearest_neighbours_Å": {"Te–Te": 2.81, "K–Te": 3.62}, "neighbours": {"K": "12 Te at 3.62 to 4.09 Å [2 more Te at 4.73 Å]", "Te1": "2 Te at 2.81 and 2.83 Å (100° apart) and 2 K at 3.67 and 3.70 Å", "Te2": "3 Te (1 at 2.83, 1 at 3.14 and 1 at 3.15 Å) and 2 K at 3.62 and 4.09 Å", "Te3": "3 Te (1 at 2.81, 1 at 3.14 and 1 at 3.15 Å) and 2 K at 3.63 and 4.00 Å"}, "lowest_mixture_of_other_formulas": [{"formula": "K2Te5", "space_group": "C2/m", "share_of_atoms": 0.5, "formation_energy_eV_per_atom": -0.619, "structure_is_by_analogy": true}, {"formula": "Te", "share_of_atoms": 0.5}], "energy_above_that_mixture_meV_per_atom": 7}, "structure": {"cell": {"a": 11.289, "b": 7.364, "c": 12.462, "beta": 110.44}, "sites": [["K", "4e", 0, 0.1288, 0.25], ["Te", "8f", 0.0749, 0.1995, 0.5584], ["Te", "8f", 0.1875, 0.4522, 0.0948], ["Te", "8f", 0.2079, 0.4837, 0.8497]], "relaxed_in": "r²SCAN+rVV10", "before_relaxation": {"source": "a guess, made by putting other elements into another crystal's structure, and relaxing or resizing it with learned potentials", "space_group": "C2/c", "cell": {"a": 11.754, "b": 7.434, "c": 12.562, "beta": 111.03}, "sites": [["K", "4e", 0, 0.1337, 0.25], ["Te", "8f", 0.0811, 0.1982, 0.5601], ["Te", "8f", 0.1856, 0.4549, 0.096], ["Te", "8f", 0.2129, 0.4801, 0.8539]]}}, "notes_on_the_results": {"notes": ["The relaxed crystal is itself among the listed phases, one built by analogy with a form of RbTe₆.", "No moments survive from a start with parallel spins.", "Its electrons could fill whole bands, but these overlap the next by at least 1.58 eV."], "on_the_method": {"known_error": "On compounds with a large volume per atom in our tests, it missed measured formation enthalpies by 0.06 eV per atom and volumes by 1.7% on average. Its competing phases and elements may have used any of our builds. Put on one zero, their energies agreed within 0.13 meV per atom in nine of ten, but about one magnetic run in fifty ended in another state."}}, "run_times": {"relaxation_and_ground_state": ["The learned potential PET-MAD, first guess at the structure, which DFT may not use (14 atoms): 18 s on 4 vCPUs (AMD EPYC).", "r²SCAN+rVV10 single point, 4 runs (14 atoms): from 8 s (24 k-points, spin-polarised) to 28 s (192 k-points) on 16 vCPUs (Intel Xeon), summing to 61 s.", "r²SCAN+rVV10 relaxation, 2 runs (14 atoms): 31 s (75 k-points, 10 steps) and 41 s (192 k-points, 7 steps) on 16 vCPUs (Intel Xeon).", "r²SCAN+rVV10 single point with band energies (14 atoms, 96 k-points, bands at 162 k-points): 40 s on 16 vCPUs (Intel Xeon).", "r²SCAN+rVV10 single point with density of states (14 atoms, 48 k-points, 384-point k-mesh for the density of states): 27 s on 16 vCPUs (Intel Xeon).", "r²SCAN+rVV10+SOC single point with density of states (14 atoms, 48 k-points, 384-point k-mesh for the density of states): 70 s on 16 vCPUs (Intel Xeon).", "Together these used 73 vCPU-minutes."]}}